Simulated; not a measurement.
{"series": "Wet etching by H₃PO₄, with 4 further water molecules: MO₂(OH)–OMO₂OH", "what_changes": "the element M", "about": "These values are gathered from the members' own records, and the series may have further members that aren't given here. A pair of members is compared in the methods that have both. The methods disagree on it if two put it in opposite orders, each by more than any stated margin, and it's otherwise too close to tell if one is within that margin. Signs are counted likewise. A percentage is null where the mean size is within the margin. Agreement between methods doesn't show that they're right.", "quantities": [{"quantity": "the free-energy barrier at 25 °C, in kJ/mol, as the largest rise from the separate reactants, their complex or an intermediate", "methods_and_checks": ["Each cluster is a free molecule, whose name gives the bond that breaks after a dash, or as atoms 1 and 2 of its SMILES, and one step's rate isn't a film's etch rate. The functionals' values are def2-TZVPD single points by PySCF 2.15.1, in SMD water unless another continuum is named, on B3LYP-D4's structures, which a learned potential proposed, and with B3LYP-D4's vibrations. Any CCSD(T) is Psi4 1.11's DLPNO, with MP2's correction to the basis limit and ωB97M-V's solvation. The separate reactants are the cluster alone, and the etchant with its waters, each at 1 mol/L but for water, which is pure. Every method's barrier is along the path whose top is the lowest found by ωB97M-V, though it may start from a minimum beside that path, and every method's highest free energy is on that same path, which needn't be the lowest by the other methods. These calculations missed their check against measurements. ωB97M-V's barriers are 13 kJ/mol (17%) off on average for molecules in water, and order 49 of 53 clearly different pairs rightly, but its differences are about as far off as the measured ones are large. Against films' etch rates it's 27 kJ/mol (30%) off for Si, Ge and their compounds, and 44 (54%) too low for metals' oxides. It orders only 24 of 35 clear pairs of films rightly, and wrongly makes nitride faster than silica in dilute HF, and Ge slower than Si in H₂O₂.", "A metal starts with at most four neighbours here, fewer than it has in many solids, and so may react far more easily than its film. Its levels include its uptake of water, which is taken to be fast, so they aren't like for like with a nonmetal's. It can take up only the case's own few waters, which it shares with any second metal, so it may still have too few."], "members": [{"member": "MoO₂(OH)–OMoO₂OH", "note": "Binding first.", "ωB97M-V": 45.0, "r²SCAN-D4": 40.1, "LC-ωPBE-D3(BJ)": 43.2, "ωB97M-V in C-PCM": 58.2}, {"member": "WO₂(OH)–OWO₂OH", "note": "Binding first. Its record lists a doubt.", "ωB97M-V": 51.8, "PBE0-D3(BJ)": 43.1, "r²SCAN-D4": 46.7, "LC-ωPBE-D3(BJ)": 44.3, "ωB97M-V in C-PCM": 85.0}]}, {"quantity": "the path's highest free energy above the separate reactants at 25 °C, in kJ/mol", "methods_and_checks": ["Each cluster is a free molecule, whose name gives the bond that breaks after a dash, or as atoms 1 and 2 of its SMILES, and one step's rate isn't a film's etch rate. The functionals' values are def2-TZVPD single points by PySCF 2.15.1, in SMD water unless another continuum is named, on B3LYP-D4's structures, which a learned potential proposed, and with B3LYP-D4's vibrations. Any CCSD(T) is Psi4 1.11's DLPNO, with MP2's correction to the basis limit and ωB97M-V's solvation. The separate reactants are the cluster alone, and the etchant with its waters, each at 1 mol/L but for water, which is pure. Every method's barrier is along the path whose top is the lowest found by ωB97M-V, though it may start from a minimum beside that path, and every method's highest free energy is on that same path, which needn't be the lowest by the other methods. These calculations missed their check against measurements. ωB97M-V's barriers are 13 kJ/mol (17%) off on average for molecules in water, and order 49 of 53 clearly different pairs rightly, but its differences are about as far off as the measured ones are large. Against films' etch rates it's 27 kJ/mol (30%) off for Si, Ge and their compounds, and 44 (54%) too low for metals' oxides. It orders only 24 of 35 clear pairs of films rightly, and wrongly makes nitride faster than silica in dilute HF, and Ge slower than Si in H₂O₂.", "A metal starts with at most four neighbours here, fewer than it has in many solids, and so may react far more easily than its film. Its levels include its uptake of water, which is taken to be fast, so they aren't like for like with a nonmetal's. It can take up only the case's own few waters, which it shares with any second metal, so it may still have too few."], "members": [{"member": "MoO₂(OH)–OMoO₂OH", "ωB97M-V": 25.3, "r²SCAN-D4": 12.5, "LC-ωPBE-D3(BJ)": 18.2, "ωB97M-V in C-PCM": 18.8}, {"member": "WO₂(OH)–OWO₂OH", "ωB97M-V": -3.3, "PBE0-D3(BJ)": 4.4, "r²SCAN-D4": -13.6, "LC-ωPBE-D3(BJ)": -14.7, "ωB97M-V in C-PCM": -14.3}]}, {"quantity": "the free energy of the whole reaction with the neutral reagent, between separate molecules with no explicit water at 25 °C, in kJ/mol", "methods_and_checks": ["Each cluster is a free molecule, whose name gives the bond that breaks after a dash, or as atoms 1 and 2 of its SMILES, and one step's rate isn't a film's etch rate. The functionals' values are def2-TZVPD single points by PySCF 2.15.1, in SMD water unless another continuum is named, on B3LYP-D4's structures, which a learned potential proposed, and with B3LYP-D4's vibrations. Any CCSD(T) is Psi4 1.11's DLPNO, with MP2's correction to the basis limit and ωB97M-V's solvation. The separate reactants are the cluster alone, and the etchant with its waters, each at 1 mol/L but for water, which is pure.", "Against eight measured equilibria, ωB97M-V's net reactions are 28 kJ/mol (109%) too favourable for the four in which HF replaces a borate's OH, and 6 (47%) off on average for the rest."], "members": [{"member": "MoO₂(OH)–OMoO₂OH", "ωB97M-V": 11.1, "PBE0-D3(BJ)": 13.2, "r²SCAN-D4": 13.8, "LC-ωPBE-D3(BJ)": 11.1, "CCSD(T)": 18.6, "ωB97M-V in C-PCM": 16.7}, {"member": "WO₂(OH)–OWO₂OH", "ωB97M-V": 14.0, "PBE0-D3(BJ)": 14.7, "r²SCAN-D4": 15.7, "LC-ωPBE-D3(BJ)": 13.2, "CCSD(T)": 20.1, "ωB97M-V in C-PCM": 14.7}], "agreement": {"margin": 4.0, "all methods": {"on_each_member's_sign": {"agree": 2, "disagree": 0}, "on_each_pair's_order": {"agree": 0, "disagree": 0, "too_close_to_tell": 1}}, "PBE0-D3(BJ) against ωB97M-V": {"on_each_member's_sign": {"agree": 2, "disagree": 0}, "on_each_pair's_order": {"agree": 0, "disagree": 0, "too_close_to_tell": 1}, "mean_difference": 1.4, "mean_absolute_difference_as_percent_of_the_mean_size": 11.2, "mean_absolute_difference_in_changes_between_members_as_percent_of_their_mean_size": null}, "r²SCAN-D4 against ωB97M-V": {"on_each_member's_sign": {"agree": 2, "disagree": 0}, "on_each_pair's_order": {"agree": 0, "disagree": 0, "too_close_to_tell": 1}, "mean_difference": 2.2, "mean_absolute_difference_as_percent_of_the_mean_size": 17.5, "mean_absolute_difference_in_changes_between_members_as_percent_of_their_mean_size": null}, "LC-ωPBE-D3(BJ) against ωB97M-V": {"on_each_member's_sign": {"agree": 2, "disagree": 0}, "on_each_pair's_order": {"agree": 0, "disagree": 0, "too_close_to_tell": 1}, "mean_difference": -0.4, "mean_absolute_difference_as_percent_of_the_mean_size": 3.2, "mean_absolute_difference_in_changes_between_members_as_percent_of_their_mean_size": null}, "CCSD(T) against ωB97M-V": {"on_each_member's_sign": {"agree": 2, "disagree": 0}, "on_each_pair's_order": {"agree": 0, "disagree": 0, "too_close_to_tell": 1}, "mean_difference": 6.8, "mean_absolute_difference_as_percent_of_the_mean_size": 54.2, "mean_absolute_difference_in_changes_between_members_as_percent_of_their_mean_size": null}, "ωB97M-V in C-PCM against ωB97M-V": {"on_each_member's_sign": {"agree": 2, "disagree": 0}, "on_each_pair's_order": {"agree": 0, "disagree": 0, "too_close_to_tell": 1}, "mean_difference": 3.15, "mean_absolute_difference_as_percent_of_the_mean_size": 25.1, "mean_absolute_difference_in_changes_between_members_as_percent_of_their_mean_size": null}}}]}